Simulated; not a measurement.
{"formula": "MnGe2", "space_group": "C2/m", "property": "relaxed structure and formation energy", "method": {"name": "r²SCAN", "program": "dft", "known_error": "On magnetic metals in our tests, it missed measured formation enthalpies by 0.08 eV per atom and volumes by 2% on average. Its competing phases and elements may have used any of our builds. Put on one zero, their energies agreed within 0.13 meV per atom in nine of ten, but about one magnetic run in fifty ended in another state."}, "notes": ["A learned potential took the relaxation's first steps, and DFT finished it. No distortion of lower symmetry was looked for, except any that an order of spins or orbitals brings, so the crystal may be unstable against one.", "The hull is built from a list of measured and predicted phases of these elements, in the same method. Most of those were relaxed by a learned potential and then loosely by DFT, which in a few left the potential's cell as it was.", "In our tests the cohesive energies of 22 transition metals missed by 0.4 eV per atom on average, and a compound carries its elements' errors in proportion.", "The states at the Fermi level are averaged over about 0.1 eV.", "A label such as Ge1 counts that element's sites, in the structure's order.", "The formation energy is relative to antiferromagnetic δ-Mn (lower in r²SCAN than its usual form) and diamond Ge.", "r²SCAN can give a metal moments that are too large, or that the real one lacks, and can choose the wrong order."], "structure": {"cell": {"a": 8.771, "b": 3.472, "c": 7.348, "beta": 119.4}, "sites": [["Mn", "4i", 0.1508, 0, 0.1886], ["Ge", "4i", 0.1624, 0, 0.5513], ["Ge", "4i", 0.4029, 0, 0.1029]], "relaxed_in": "r²SCAN", "before_relaxation": {"source": "a calculated one from the Alexandria database", "space_group": "C2/m", "cell": {"a": 8.848, "b": 3.096, "c": 7.266, "beta": 118.03}, "sites": [["Mn", "4i", 0.1472, 0, 0.1871], ["Ge", "4i", 0.1559, 0, 0.5527], ["Ge", "4i", 0.4005, 0, 0.1124]]}}, "values": {"formation_energy_eV_per_atom": 0.1, "energy_above_hull_meV_per_atom": 203, "cohesive_energy_eV_per_atom": 3.56, "band_gap_eV": 0.0, "states_at_fermi_level_per_eV_per_atom": 0.51, "unenhanced_sommerfeld_coefficient_mJ_per_K2_per_mol_of_atoms": 1.21, "density_g_per_cm3": 6.82, "volume_Å3_per_atom": 16.25, "magnetic_order": "antiferromagnetic", "kind_of_order_is_decided_in_this_method": true, "net_moment_μB_per_formula_unit": 0.0, "dimensions_of_bonding": 3, "is_polar": false, "nearest_neighbours_Å": {"Mn–Ge": 2.51}, "neighbours": {"Mn": "8 Ge at 2.51 to 2.62 Å and 1 Mn at 2.73 Å", "Ge1": "3 Mn (2 at 2.51 and 1 at 2.62 Å) and 3 Ge (1 at 2.57 and 2 at 2.66 Å)", "Ge2": "5 Mn (1 at 2.58 and 4 at 2.61 Å) and 3 Ge (1 at 2.78 and 2 at 2.92 Å)"}, "lowest_mixture_of_other_formulas": [{"formula": "Mn5Ge3", "space_group": "P6_3/mcm", "share_of_atoms": 0.533, "formation_energy_eV_per_atom": -0.193, "structure_is_from": "the Materials Project"}, {"formula": "Ge", "share_of_atoms": 0.467}], "energy_above_that_mixture_meV_per_atom": 203}, "notes_on_the_results": {"notes": ["Another structure of this formula, one from the Materials Project in space group I4/mcm, lies 31 meV per atom below the crystal. That structure has a formation energy of 0.069 eV per atom and 15.2 Å³ per atom, and is listed with 6 atoms in its primitive cell. On its own mesh of k-points, that structure's gap is zero in r²SCAN."]}, "run_times": {"relaxation_and_ground_state": ["The learned potential PET-OMat, first guess at the structure, which DFT may not use (6 atoms): 12 s on 4 vCPUs (AMD EPYC).", "r²SCAN single point, 8 runs (6 atoms): from 10 s (480 k-points, light settings) to 27 s (525 k-points, spin-polarised, light settings) on 4 vCPUs (AMD EPYC), summing to 2.5 min.", "r²SCAN single point, 18 runs (spin-polarised): from 8 s (12 atoms, 270 k-points, light settings) to 20 s (12 atoms, 480 k-points) on 16 vCPUs (AMD EPYC), summing to 3.4 min.", "r²SCAN relaxation, 6 runs (spin-polarised): from 14 s (6 atoms, 432 k-points, 4 steps) to 37 s (6 atoms, 432 k-points, 10 steps) on 16 vCPUs (AMD EPYC), summing to 2.3 min.", "r²SCAN single point with band energies (12 atoms, 480 k-points, bands at 324 k-points, spin-polarised): 38 s on 16 vCPUs (AMD EPYC).", "Together these used 1.9 vCPU-hours."]}}